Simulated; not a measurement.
{"guest": "Zr", "face": "tetragonal MoSi₂(112)", "about": "Zr in place of Si, from the face inwards. That bears on whether it gathers at the face of a growing film of MoSi2, or is buried in it. The face was cut from the crystal with a = 3.22, c = 7.87 Å, with Si outermost. Its outer atoms shift off their symmetric places, in patterns that lie within 0.02 eV a cell of one another.", "method": "Plane-wave PAW DFT in VASP 6.6.1, with its usual datasets at 450 eV. rev-vdW-DF2 made the structures, from the proposals of the learned potential PET-MAD. RPBE, BEEF-vdW and r²SCAN+rVV10 are single points on those, with all lengths scaled to each one's own lattice. The face is an ideal one, in a small cell with no other defect, and energies are electronic unless they say otherwise. The slab is Mo20Si48, 10.3 Å thick with its lowest 20 atoms held, in a cell of 0.83 nm² by 24 Å. Its k-mesh is 3×2 shifted for structures and 4×4 shifted for energies, which are extrapolated from a Gaussian smearing of 0.2 eV, and have a dipole correction. The slab's runs have no spin, and each state was tested for a magnet from one start in rev-vdW-DF2. As the clean slab relaxed, an atom moved by 0.34 Å from the ideal cut. Against rev-vdW-DF2's, lengths are +0.5% in RPBE, +0.0% in BEEF-vdW, -0.5% in r²SCAN+rVV10. The guest is counted from solid Zr, and the atom that it replaces from solid Si, which needn't be in equilibrium with this compound.", "search": "One Si atom was replaced in each of 4 of its planes. At each site, PET-MAD relaxed 32 starts up to 1.5 Å off the site, and DFT the lowest one or two that stayed within 2.4 Å of it and left the other atoms on theirs. Any structure in which whole planes of the film had slid was set aside, even if lower, since these values are for the unfaulted film. The guest may be lower between the atoms, on top of the face, or where a neighbour has filled the site, none of which is sought here, and nor is any barrier.", "known_errors": ["Our check against measurements, mostly quoted ones, had only lone atoms in pure metals, with no halogen and only two on a lattice site. It added the interstitials' zero-point energies. For the deepest H's energy against the enthalpy of solution in the bulk, in 14 cases (H), rev-vdW-DF2 was off by a mean 0.11 eV (24% of their mean size), and by 21% in the changes between them, which met our mark. The first figure is 42% in RPBE, 52% in BEEF-vdW and 23% in r²SCAN+rVV10. For the face's state against the deepest, beside the enthalpy of segregation, in 15 cases (C, S, Si and H), rev-vdW-DF2 was off by a mean 0.29 eV (23% of their mean size), and by 56% in the changes between them, which missed our mark. The first figure is 25% in RPBE, 25% in BEEF-vdW and 30% in r²SCAN+rVV10. Those on a lattice site were off by 0.70 eV (50%) and 0.75 eV (79%), against measurements that we had marked beforehand as weak.", "In random samples, the differences between a case's states and tops moved by a mean 0.01 eV (1% of their mean size) and at most 0.10 eV, in 174 cases, with two more k-points each way in rev-vdW-DF2. Lone atoms' formation energies then moved by a mean 0.01 eV (1% of their mean size) and at most 0.14 eV, in 171 cases. The Bader charges' grid wasn't tested.", "Our DFT code, a second code with its own datasets, differed on the energies between states and tops by a mean 0.02 eV (1% of their mean size) and at most 0.14 eV, in 122 cases, and in r²SCAN+rVV10 by a mean 0.02 eV (1% of their mean size) and at most 0.15 eV, in 122 cases. It didn't repeat the formation energies.", "On lattice sites, a larger slab moved those differences in rev-vdW-DF2 by a mean 0.11 eV (13% of their mean size) and at most 0.53 eV, in 18 cases, and the formation energies by a mean 0.09 eV (5% of their mean size) and at most 0.59 eV, in 20 cases.", "Between the atoms, a larger slab moved those differences in rev-vdW-DF2 by a mean 0.08 eV (4% of their mean size) and at most 0.37 eV, in 9 cases, and the formation energies by a mean 0.05 eV (4% of their mean size) and at most 0.20 eV, in 9 cases.", "With three times the starts, on the same potential, 1 of 119 states and 1 of 15 tops were new or over 0.05 eV lower."], "sites": [{"site_under_the_outermost_atoms_Å": 0.0, "the_guest_lies": "in the site", "formation_energy_eV": {"rev-vdW-DF2": -0.27, "RPBE": -0.28, "BEEF-vdW": -0.31, "r²SCAN+rVV10": -0.4, "range": "0.13 eV, 41% of their mean size", "signs": "agree"}, "energy_over_that_at_4.4_Å_eV": {"rev-vdW-DF2": -1.49, "RPBE": -1.59, "BEEF-vdW": -1.64, "r²SCAN+rVV10": -1.77, "range": "0.28 eV, 17% of their mean size", "signs": "agree"}, "in_rev-vdW-DF2": {"move_off_the_site_Å": 0.39, "height_over_the_clean_face's_outermost_atoms_Å": 0.33, "nearest_neighbours_Å": {"Mo": [2.64, 2.89], "Si": [2.74, 2.76, 2.78, 3.05, 3.08]}, "bader_charge_e": 1.18, "largest_move_of_a_film_atom_Å": 0.17, "it_and_its_neighbours_Å": "Zr 0.00 0.00 0.33; Mo 0.02 -2.14 -1.21; Si -2.23 1.40 -0.41; Si 2.26 1.40 -0.42; Si 0.02 0.21 -2.45; Mo 0.03 2.47 -1.18; Si -2.24 -0.88 -1.54; Si 2.28 -0.88 -1.55"}}, {"site_under_the_outermost_atoms_Å": 0.5, "the_guest_lies": "beside or over the vacancy, rather than in it", "formation_energy_eV": {"rev-vdW-DF2": -0.17, "RPBE": -0.2, "BEEF-vdW": -0.23, "r²SCAN+rVV10": -0.31, "range": "0.14 eV, 62% of their mean size", "signs": "agree"}, "energy_over_that_at_4.4_Å_eV": {"rev-vdW-DF2": -1.39, "RPBE": -1.51, "BEEF-vdW": -1.57, "r²SCAN+rVV10": -1.68, "range": "0.29 eV, 19% of their mean size", "signs": "agree"}, "in_rev-vdW-DF2": {"move_off_the_site_Å": 1.55, "height_over_the_clean_face's_outermost_atoms_Å": 0.5, "nearest_neighbours_Å": {"Si": [2.58, 2.81, 2.81, 3.08, 3.09], "Mo": [2.83, 2.85]}, "bader_charge_e": 1.19, "largest_move_of_a_film_atom_Å": 1.07, "it_and_its_neighbours_Å": "Zr 0.00 0.00 0.50; Si -0.01 1.04 -1.87; Si 1.44 -2.32 -0.18; Si -1.44 -2.31 -0.20; Mo 2.29 -0.08 -1.17; Mo -2.31 -0.07 -1.17; Si 2.18 2.14 0.08; Si -2.19 2.13 0.08"}}, {"site_under_the_outermost_atoms_Å": 2.5, "the_guest_lies": "in the site", "formation_energy_eV": {"rev-vdW-DF2": 1.0, "RPBE": 1.11, "BEEF-vdW": 1.1, "r²SCAN+rVV10": 1.13, "range": "0.13 eV, 12% of their mean size", "signs": "agree"}, "energy_over_that_at_4.4_Å_eV": {"rev-vdW-DF2": -0.22, "RPBE": -0.2, "BEEF-vdW": -0.24, "r²SCAN+rVV10": -0.24, "range": "0.04 eV, 18% of their mean size", "signs": "agree"}, "in_rev-vdW-DF2": {"move_off_the_site_Å": 0.18, "height_over_the_clean_face's_outermost_atoms_Å": -2.38, "nearest_neighbours_Å": {"Si": [2.65, 2.7, 2.75, 2.76, 2.79, 3.09, 3.09, 3.14], "Mo": [2.71, 2.74, 2.74, 2.75, 2.8]}, "bader_charge_e": 1.24, "largest_move_of_a_film_atom_Å": 0.44, "it_and_its_neighbours_Å": "Zr 0.00 0.00 -2.38; Si -0.05 -2.27 -3.75; Si 2.25 -1.10 -1.37; Mo -0.06 -2.31 -0.98; Mo -0.05 2.42 -1.10; Mo -0.04 0.17 -5.12; Mo 2.28 1.35 -3.11; Si -2.36 -1.03 -1.41; Si -0.04 2.42 -3.71; Si -0.51 -0.01 0.36; Mo -2.36 1.33 -3.09; Si 2.08 1.25 -0.48; Si 2.21 -0.94 -4.32; Si -2.29 -0.95 -4.32"}}, {"site_under_the_outermost_atoms_Å": 4.4, "the_guest_lies": "in the site", "formation_energy_eV": {"rev-vdW-DF2": 1.22, "RPBE": 1.31, "BEEF-vdW": 1.34, "r²SCAN+rVV10": 1.37, "range": "0.15 eV, 11% of their mean size", "signs": "agree"}, "in_rev-vdW-DF2": {"move_off_the_site_Å": 0.46, "height_over_the_clean_face's_outermost_atoms_Å": -3.89, "nearest_neighbours_Å": {"Mo": [2.59, 2.63, 2.83, 2.83, 3.11], "Si": [2.68, 2.68, 2.84, 2.85, 2.88, 2.88, 2.91]}, "bader_charge_e": 1.22, "largest_move_of_a_film_atom_Å": 0.54, "it_and_its_neighbours_Å": "Zr 0.00 0.00 -3.89; Mo 0.00 2.44 -3.00; Mo 0.00 -2.49 -3.04; Si -2.37 -1.24 -3.71; Si 2.37 -1.24 -3.72; Mo -2.31 1.14 -5.04; Mo 2.32 1.14 -5.04; Si 0.00 2.21 -5.68; Si 0.00 0.02 -1.04; Si -2.23 1.11 -2.45; Si 2.24 1.11 -2.45; Si 0.01 -2.30 -5.67; Mo 0.00 -0.02 -7.00"}}], "run_times": ["rev-vdW-DF2 single points on a crystal at several volumes in VASP, 3 runs (2 to 3 atoms): 289 to 444 s each on 16 vCPUs (AMD EPYC, Intel Xeon).", "RPBE single points on a crystal at several volumes in VASP, 3 runs (2 to 3 atoms): 23 to 72 s each on 16 vCPUs (AMD EPYC, Intel Xeon).", "BEEF-vdW single points on a crystal at several volumes in VASP, 3 runs (2 to 3 atoms): 356 to 454 s each on 16 vCPUs (AMD EPYC, Intel Xeon).", "r²SCAN+rVV10 single points on a crystal at several volumes in VASP, 3 runs (2 to 3 atoms): 272 to 568 s each on 16 vCPUs (AMD EPYC).", "a search with the learned potential PET-MAD, 5 runs (68 atoms): 67 to 99 s each on 16 vCPUs (AMD EPYC).", "rev-vdW-DF2 relaxation of a slab in VASP, with the learned potential PET-MAD choosing the steps, 9 runs (68 atoms): 474 to 1,140 s each on 16 vCPUs (AMD EPYC, Intel Xeon).", "rev-vdW-DF2 single point on a slab in VASP, with Bader's charges by critic2, 7 runs (68 atoms): 490 to 816 s each on 16 vCPUs (AMD EPYC, Intel Xeon).", "RPBE, BEEF-vdW and r²SCAN+rVV10 single points on a slab in VASP, 5 runs (68 atoms): 2,246 to 3,204 s each on 16 vCPUs (AMD EPYC, Intel Xeon).", "rev-vdW-DF2 test for spin in VASP, 5 runs (68 atoms): 1,069 to 1,387 s each on 16 vCPUs (AMD EPYC, Intel Xeon)."]}